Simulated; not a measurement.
{"formula": "Sr2MgCu4Ga3", "space_group": "P-4m2", "property": "plasma frequency and Fermi velocity", "method": {"name": "r²SCAN", "program": "The DFT code and BoltzTraP2 26.3.1", "known_error": "In our tests on 28 metals, its plasma frequencies missed the measured ones by 13% in the median and were mostly too high, most of all in the magnets Fe and FeSn, at 1.7 and 2.6 times the measured."}, "notes": ["BoltzTraP2 interpolated the bands from 660 irreducible k-points. The sums over the Fermi surface are at 300 K, without spin–orbit coupling. The plasma frequency is Drude's, unscreened. All electrons are taken to have one mean free path λ, which isn't calculated. Correlations that make electrons heavier are left out."], "values": {"plasma_frequency_eV": 4.78, "rms_fermi_velocity_1e5_m_per_s": 5.56, "resistivity_times_mean_free_path_1e-16_ohm_m2": 12.8, "lowest_plasma_frequency_eV": 3.77, "highest_plasma_frequency_eV": 5.21, "resistivity_times_mean_free_path_along_best_axis_1e-16_ohm_m2": 10.6, "resistivity_times_mean_free_path_along_worst_axis_1e-16_ohm_m2": 22.3}, "structure": {"cell": {"a": 4.331, "c": 10.367}, "sites": [["Sr", "2g", 0, 0.5, 0.2625], ["Mg", "1a", 0, 0, 0], ["Cu", "1c", 0.5, 0.5, 0.5], ["Cu", "1d", 0, 0, 0.5], ["Cu", "2g", 0, 0.5, 0.8581], ["Ga", "1b", 0.5, 0.5, 0], ["Ga", "2g", 0, 0.5, 0.6146]], "relaxed_in": "r²SCAN", "starting_structure": "a calculated one from the Alexandria database"}, "ground_state": {"method": "r²SCAN", "program": "dft", "energy_above_hull_meV_per_atom": 78, "magnetic_order": "none"}, "notes_on_the_results": {"notes": ["The plasma frequency is 5.21 eV in the ab plane and 3.77 along c, with a root mean square of 4.78. On their own k-mesh, these sums have 0.55 states per eV and atom at the Fermi level.", "The resistivity times λ is 10.6 × 10⁻¹⁶ Ω m² in the ab plane and 22.3 along c, with a harmonic mean of 12.8."]}, "run_times": {"this_property": ["r²SCAN single point with band energies (10 atoms, 256 k-points, bands at 50 k-points): 60 s on 4 vCPUs (Intel Xeon).", "r²SCAN single point with band energies, 6 runs (10 atoms, 256 k-points): from 19 s (bands at 270 k-points) to 47 s (bands at 660 k-points) on 16 vCPUs, summing to 3.4 min.", "BoltzTraP2, band interpolation and Boltzmann transport, 4 runs (10 atoms, 8 bands): from 5 s (50 irreducible k-points) to 8 s (660 irreducible k-points) on 4 vCPUs (AMD EPYC), summing to 23 s.", "Together these used 59 vCPU-minutes."]}}